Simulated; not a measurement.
{"formula": "NaNi(SO4)F", "space_group": "C2/c", "property": "relaxed structure and formation energy", "method": {"name": "r²SCAN+U (U = 2.4 eV on Ni)", "program": "dft", "known_error": "On oxides and halides with a U in our tests, it missed measured formation enthalpies by 0.03 eV per atom and volumes by 1% on average. Its competing phases and elements may have used any of our builds. Put on one zero, their energies agreed within 0.13 meV per atom in nine of ten, but about one magnetic run in fifty ended in another state."}, "notes": ["A learned potential took the relaxation's first steps, and DFT finished it. No distortion of lower symmetry was looked for, except any that an order of spins or orbitals brings, so the crystal may be unstable against one.", "The hull is built from a list of measured and predicted phases of these elements, in the same method. Most of those were relaxed by a learned potential and then loosely by DFT, which in a few left the potential's cell as it was.", "The energies of the metals with a U, and of O₂, F₂ and Cl₂, each have a shift that is fitted to measured formation enthalpies.", "In our tests on fluorides of Cr and Co, the method favoured the metal's higher valence by about 0.2 eV per metal atom, which bears on the energy above the hull.", "A label such as O1 counts that element's sites, in the structure's order.", "The formation energy is relative to bcc Na, Ni's fitted energy, orthorhombic S₈, O₂'s fitted energy and F₂'s fitted energy.", "Our list of phases has no other structure of this formula, so none was compared.", "Its gap is called direct or indirect in the zone of the magnetic cell, which is twice as large as the crystal's primitive cell and folds its bands.", "In our tests on oxides of divalent Mn or Ni, the gap in r²SCAN with a U was mostly too narrow, by up to 1.8 eV.", "r²SCAN+U can choose the wrong magnetic order, or give one to a crystal that really has none."], "values": {"formation_energy_eV_per_atom": -1.918, "energy_above_hull_meV_per_atom": 0, "band_gap_eV": 4.52, "gap_is_direct": false, "least_direct_gap_eV": 4.54, "density_g_per_cm3": 3.6, "volume_Å3_per_atom": 11.33, "magnetic_order": "antiferromagnetic", "kind_of_order_is_decided_in_this_method": true, "net_moment_μB_per_formula_unit": 0.0, "dimensions_of_bonding": 3, "is_polar": false, "nearest_neighbours_Å": {"S–O": 1.48, "Ni–F": 1.92, "Na–F": 2.13}, "neighbours": {"Na": "1 F at 2.13 Å and 6 O (2 at 2.39, 2 at 2.42 and 2 at 2.77 Å) [2 more O at 3.16 Å]", "Ni": "2 F at 1.92 Å and 4 O (2 at 2.10 and 2 at 2.11 Å) [NiF₂O₄ octahedron]", "S": "4 O (2 at 1.48 and 2 at 1.49 Å)", "O1": "1 S at 1.49 Å, 1 Ni at 2.10 Å (S–O–Ni 128°) and 2 Na at 2.42 and 2.77 Å", "O2": "1 S at 1.48 Å, 1 Ni at 2.11 Å (S–O–Ni 141°) and 1 Na at 2.39 Å", "F": "2 Ni at 1.92 Å (135° apart) and 1 Na at 2.13 Å"}, "shortest_distances_of_other_pairs_Å": {"Na–S": 2.95, "Na–Ni": 3.33, "Ni–Ni": 3.55, "Na–Na": 3.98}, "lowest_mixture_of_other_formulas": [{"formula": "NiSO4", "space_group": "Cmcm", "share_of_atoms": 0.417, "formation_energy_eV_per_atom": -1.521, "structure_is_from": "the Materials Project"}, {"formula": "Na6Ni(SO4)4", "space_group": "P2_1/c", "share_of_atoms": 0.375, "formation_energy_eV_per_atom": -1.942, "structure_is_from": "the Materials Project"}, {"formula": "NaNiF3", "space_group": "Pnma", "share_of_atoms": 0.208, "formation_energy_eV_per_atom": -2.61, "structure_is_from": "the Materials Project"}], "energy_above_that_mixture_meV_per_atom": -13}, "structure": {"cell": {"a": 6.593, "b": 8.536, "c": 7.094, "beta": 114.74}, "sites": [["Na", "4e", 0, 0.3365, 0.25], ["Ni", "4a", 0, 0, 0], ["S", "4e", 0, 0.6824, 0.25], ["O", "8f", 0.1068, 0.2186, 0.6447], ["O", "8f", 0.1682, 0.4206, 0.906], ["F", "4e", 0, 0.0864, 0.25]], "relaxed_in": "r²SCAN+U (U = 2.4 eV on Ni)", "before_relaxation": {"source": "a calculated one from the Materials Cloud three-dimensional crystals database, as copied in the data set Massive Atomic Diversity", "space_group": "C2/c", "cell": {"a": 6.582, "b": 8.532, "c": 7.094, "beta": 115.1}, "sites": [["Na", "4e", 0, 0.3378, 0.25], ["Ni", "4a", 0, 0, 0], ["S", "4e", 0, 0.6852, 0.25], ["O", "8f", 0.1073, 0.2154, 0.6437], ["O", "8f", 0.1711, 0.4187, 0.9075], ["F", "4e", 0, 0.0861, 0.25]]}}, "notes_on_the_results": {"notes": ["Through its 6 O and 1 F, Na shares edges with 2 Na, 4 Ni and 1 S, and corners with 4 S. Through its 4 O and 2 F, Ni shares edges with 4 Na, and corners with 2 Ni (Ni–F–Ni 135°) and 4 S. Through its 4 O, S shares an edge with 1 Na, and corners with 4 Na and 4 Ni.", "The relaxed crystal is itself among the listed phases, one from our own calculations.", "Occupations of the d shells' natural orbitals, out of 1 for each spin, with U = 2.4 eV on Ni: Ni, majority 1.00 × 3, 0.99 × 2 and minority 1.00 × 3, 0.12, 0.09."]}, "run_times": {"relaxation_and_ground_state": ["r²SCAN+U single point, 5 runs (16 atoms): from 7 s (48 k-points, light settings) to 23 s (48 k-points, spin-polarised) on 4 vCPUs (AMD EPYC), summing to 65 s.", "r²SCAN+U single point, 10 runs (spin-polarised): from 7 s (32 atoms, 24 k-points, light settings) to 25 s (32 atoms, 120 k-points) on 16 vCPUs (AMD EPYC), summing to 2.1 min.", "r²SCAN+U relaxation (16 atoms, 48 k-points, spin-polarised, 6 steps): 11 s on 16 vCPUs (AMD EPYC).", "r²SCAN+U single point with band energies, 2 runs (32 atoms, 120 k-points, spin-polarised): 31 s (bands at 50 k-points) and 45 s (bands at 74 k-points) on 16 vCPUs (AMD EPYC).", "Together these used 61 vCPU-minutes."]}}